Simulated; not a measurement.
{"formula": "GdNiSn", "space_group": "Pnma", "property": "Mössbauer parameters", "of": {"nucleus": "155Gd"}, "method": {"name": "r²SCAN", "program": "dft", "known_error": "In our tests its isomer shifts missed 17 measured ones by 0.02 mm/s on average, of a range of 0.7."}, "notes": ["The parameters are for atoms at rest. Velocities are for the γ ray of 86.5 keV. The coupling is eQVzz, for the ground level's tabulated quadrupole moment Q of +1270 mb (Stone, IAEA, INDC(NDS)-0833, 2021).", "The isomer shift is against a source in SmPd₃, from the density at the nucleus by a straight line that is fitted to the measured shifts of 17 sites. Thirteen of those sites are in closely related silicides, and none is in an oxide. In our tests on three metals, Vzz was 0.4 to 1.6 times the measured one.", "Spin–orbit coupling is left out, which can move the gradients at and beside Gd and Sn. In our tests it moved some heavy elements' by next to nothing, and Bi's in Bi₂Se₃ by over half.", "The gradients are those of the magnetic state, whose order, uneven filling of the orbitals or slight distortion can give a site a gradient or an asymmetry that the structure's symmetry forbids.", "A range runs over a site's atoms, which the magnetic state makes differ.", "The remaining notes are on the crystal's structure and ground state.", "r²SCAN can choose the wrong magnetic order in a metal."], "caution": "The crystal's structure or ground state is in some doubt; see the notes after the results.", "values": {"sites": {"Gd": {"isomer_shift_mm_per_s": 0.43, "quadrupole_coupling_mm_per_s": {"from": 1.86, "to": 1.93}, "Vzz_1e21_V_per_m2": {"from": 4.23, "to": 4.37}, "asymmetry": {"from": 0.71, "to": 0.78}, "Vzz_axis": "towards a neighbouring Sn"}}}, "structure": {"cell": {"a": 7.243, "b": 4.476, "c": 7.641}, "sites": [["Gd", "4c", -0.0157, 0.25, 0.1994], ["Ni", "4c", 0.1975, 0.25, 0.5856], ["Sn", "4c", 0.3137, 0.25, 0.9129]], "relaxed_in": "r²SCAN", "starting_structure": "a measured one from the Crystallography Open Database"}, "ground_state": {"method": "r²SCAN", "program": "dft", "energy_above_hull_meV_per_atom": 0, "magnetic_order": "antiferromagnetic"}, "notes_on_the_results": {"notes": ["No hyperfine field is given, since in our tests at Eu and Gd its contact part was 3 to 8 times the whole measured field.", "The remaining notes are on the crystal's structure and ground state.", "Learned potentials relaxed some other structures of this formula and put them higher, and DFT didn't calculate them, so one may still be lower."]}, "run_times": {"this_property": ["r²SCAN single point with electric field gradients, 2 runs (24 atoms, spin-polarised): 2.0 min (192 k-points) and 4.4 min (360 k-points) on 16 vCPUs (AMD EPYC)."]}}